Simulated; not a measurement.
{"formula": "KAu(IO3)4", "space_group": "P1", "property": "relaxed structure and formation energy", "method": {"name": "r²SCAN", "program": "dft", "known_error": "On oxides and halides in our tests, it missed measured formation enthalpies by 0.07 eV per atom and volumes by 1% on average. Its competing phases and elements may have used one too. Put on one zero, their energies agreed within 0.13 meV per atom in nine of ten, but about one magnetic run in fifty ended in another state."}, "notes": ["A learned potential took the relaxation's first steps, and DFT finished it. No distortion of lower symmetry was looked for, except any that an order of spins or orbitals brings, so the crystal may be unstable against one.", "The values with spin–orbit coupling rest on a further run, with no atom moved. All the others leave it out.", "The hull is built from a list of measured and predicted phases of these elements, in the same method. Most of those were relaxed by a learned potential and then loosely by DFT, which in a few left the potential's cell as it was.", "In our tests the cohesive energies of 22 transition metals missed by 0.4 eV per atom on average, and a compound carries its elements' errors in proportion.", "A label such as I1 counts that element's sites, in the structure's order.", "The formation energy is relative to bcc K, fcc Au, solid I₂ and O₂ molecules.", "In our tests on compounds of Rh, Ir, Pd, Pt or Au with oxygen or a halogen, the gap in r²SCAN was typically 30 to 50% narrower than HSE06's, which may itself be too wide."], "values": {"formation_energy_eV_per_atom": -0.458, "energy_above_hull_meV_per_atom": 0, "cohesive_energy_eV_per_atom": 2.87, "band_gap_eV": 2.56, "gap_is_direct": false, "least_direct_gap_eV": 2.59, "density_g_per_cm3": 5.2, "volume_Å3_per_atom": 16.6, "magnetic_order": "none", "formation_energy_with_spin_orbit_eV_per_atom": -0.449, "band_gap_with_spin_orbit_eV": 2.54, "least_direct_gap_with_spin_orbit_eV": 2.57, "dimensions_of_bonding": 3, "is_polar": true, "nearest_neighbours_Å": {"I–O": 1.79, "Au–O": 1.98, "K–O": 2.75}, "neighbours": {"K": "10 O at 2.75 to 3.49 Å [2 more O at 3.95 to 4.03 Å]", "Au": "4 O (1 at 1.98, 2 at 1.99 and 1 at 2.00 Å) [AuO₄ square]", "I1, I2, I3 and I4": "3 O at 1.79 to 1.91 Å [IO₃ trigonal pyramid]", "O1, O4, O8, O9, O10 and O11": "1 I at 1.79 to 1.81 Å and 1 K at 2.75 to 2.83 Å", "O2, O5 and O6": "1 I at 1.89 to 1.91 Å, 1 Au at 1.99 to 2.00 Å (I–O–Au 114 to 123°) and 1 K at 3.24 to 3.49 Å", "O3": "1 I at 1.90 Å, 1 Au at 1.98 Å (I–O–Au 118°) and 1 K at 2.97 Å", "O7 and O12": "1 I at 1.80 to 1.81 Å"}, "shortest_distances_of_other_pairs_Å": {"K–I": 3.88}, "lowest_mixture_of_other_formulas": [{"formula": "K2Au(IO3)5", "space_group": "Cmc2_1", "share_of_atoms": 0.639, "formation_energy_eV_per_atom": -0.587, "structure_is_from": "the Materials Project"}, {"formula": "I2O5", "space_group": "P2_1/c", "share_of_atoms": 0.194, "formation_energy_eV_per_atom": -0.221, "structure_is_from": "the Materials Project"}, {"formula": "AuO(IO3)", "space_group": "Pnma", "share_of_atoms": 0.167, "formation_energy_eV_per_atom": -0.19, "structure_is_by_analogy": true}], "energy_above_that_mixture_meV_per_atom": -8}, "structure": {"cell": {"a": 5.745, "b": 7.258, "c": 8.151, "alpha": 105.17, "beta": 93.59, "gamma": 112.18}, "sites": [["K", "1a", 0.0011, 0.0013, 0.0015], ["Au", "1a", 0.223, 0.9982, 0.4874], ["I", "1a", 0.3102, 0.6874, 0.699], ["I", "1a", 0.3171, 0.6434, 0.1785], ["I", "1a", 0.6206, 0.3458, 0.8588], ["I", "1a", 0.6921, 0.3085, 0.3505], ["O", "1a", 0.0327, 0.4028, 0.1152], ["O", "1a", 0.075, 0.7651, 0.5874], ["O", "1a", 0.1213, 0.8012, 0.2496], ["O", "1a", 0.1604, 0.6825, 0.8866], ["O", "1a", 0.2918, 0.2016, 0.7205], ["O", "1a", 0.3491, 0.231, 0.3839], ["O", "1a", 0.4494, 0.6528, 0.388], ["O", "1a", 0.4902, 0.3293, 0.0536], ["O", "1a", 0.5697, 0.9425, 0.7758], ["O", "1a", 0.6293, 0.5988, 0.8675], ["O", "1a", 0.6758, 0.0567, 0.2336], ["O", "1a", 0.8312, 0.3303, 0.564]], "relaxed_in": "r²SCAN", "before_relaxation": {"source": "a calculated one from the Materials Project", "space_group": "P1", "cell": {"a": 5.905, "b": 7.413, "c": 8.246, "alpha": 104.96, "beta": 93.78, "gamma": 112.44}, "sites": [["K", "1a", 0, 0, 0], ["Au", "1a", 0.2244, 0.9981, 0.4881], ["I", "1a", 0.3104, 0.69, 0.6991], ["I", "1a", 0.3131, 0.6438, 0.18], ["I", "1a", 0.6157, 0.345, 0.8589], ["I", "1a", 0.6919, 0.3034, 0.35], ["O", "1a", 0.0319, 0.4047, 0.118], ["O", "1a", 0.0753, 0.7641, 0.587], ["O", "1a", 0.1229, 0.8024, 0.2492], ["O", "1a", 0.163, 0.6818, 0.8861], ["O", "1a", 0.2894, 0.1992, 0.7221], ["O", "1a", 0.3548, 0.2318, 0.386], ["O", "1a", 0.4504, 0.6558, 0.3885], ["O", "1a", 0.4915, 0.3297, 0.0545], ["O", "1a", 0.5686, 0.942, 0.7756], ["O", "1a", 0.6274, 0.5956, 0.8657], ["O", "1a", 0.6745, 0.0542, 0.2335], ["O", "1a", 0.8362, 0.3309, 0.5633]]}}, "notes_on_the_results": {"notes": ["Through its 4 O, Au shares corners with 4 I. Through its 3 O, each I shares a corner with 1 Au. That count leaves out K.", "Another structure of this formula, one from the Materials Project in space group C2, lies 2 meV per atom above the crystal, which counts as a tie, and its volume is about 2% smaller.", "The relaxed crystal is itself among the listed phases, one from the Materials Project, and the Materials Project or the COD lists a sample in its space group.", "No moments survive from a start with parallel spins.", "The band gap is indirect, from a point near k = (0.29, 0.4, −0.27) to the zone-boundary point k = (0, 0.5, −0.5). The least direct gap lies at a point near k = (0.2, 0.38, −0.34). Here k is in the reciprocal axes of the conventional cell."]}, "run_times": {"relaxation_and_ground_state": ["The learned potential PET-MAD, first guess at the structure, which DFT may not use (18 atoms): 14 s on 4 vCPUs (AMD EPYC).", "r²SCAN single point, 2 runs (18 atoms): 24 s (48 k-points, spin-polarised) and 25 s (140 k-points) on 16 vCPUs (AMD EPYC).", "r²SCAN single point (18 atoms, 24 k-points): 31 s on 4 vCPUs (Intel Xeon).", "r²SCAN relaxation (18 atoms, 48 k-points, 9 steps): 27 s on 16 vCPUs (AMD EPYC).", "r²SCAN single point with band energies, 2 runs (18 atoms, 36 k-points): 16 s (bands at 52 k-points) and 23 s (bands at 156 k-points) on 16 vCPUs (AMD EPYC).", "r²SCAN single point with band energies (18 atoms, 36 k-points, bands at 15 k-points): 59 s on 4 vCPUs (Intel Xeon).", "r²SCAN+SOC single point with band energies (18 atoms, 24 k-points, bands at 17 k-points): 35 s on 16 vCPUs (AMD EPYC).", "Together these used 47 vCPU-minutes."]}}